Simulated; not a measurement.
{"title": "HF breaking the C–Si dimer bond of (*Si)₂(*SiF)CF, on Si(100)-(2×1), with one F on each dimer atom", "sort": "cleavage of a dimer bond", "process": "chemical etching, by neutral molecules or atoms in a vacuum, with no ions, light or solvent", "equation": "(*Si)₂(*SiF)CF + HF(g) → (*Si)₂CHF + *SiF₂", "notation": "A star marks an atom that is bound to the rest of the solid, a dot a dangling bond, and (g) one molecule or atom in the gas.", "surface": "Si(100)-(2×1), with one F on each dimer atom. C took the place of the reacting Si atom.", "molecules": ["HF, hydrogen fluoride"], "series": [{"series": "A molecule breaks one of a surface atom's bonds (the etchant: HF; the proton's relay: none; the surface: Si(100)-(2×1), with one F on each dimer atom; the site: 1; the atom's end groups: F; the atom's bonds to the solid: 3; the reacting element: C; the kind of bond: one to the solid)", "what_changes": "the bond", "here": "to *SiF (a dimer bond), with H going to the reacting atom"}, {"series": "A molecule breaks one of a surface atom's bonds (the etchant: HF; the proton's relay: none; the surface: Si(100)-(2×1), with one F on each dimer atom; the site: 1; the atom's end groups at first: F; the reacting element: C; the kind of bond: one to the solid; the earlier steps' gas: F₂)", "what_changes": "the number of earlier steps on that atom, and where an atom has unlike bonds the one that breaks", "here": "0, (*Si)₂(*SiF)CF, bond to *SiF (a dimer bond), with H going to the reacting atom"}, {"series": "A molecule breaks one of a surface atom's bonds (the etchant: HX; the proton's relay: none; the surface: Si(100)-(2×1), with one X on each dimer atom; the site: 1; the bond: to *SiX (a dimer bond), with H going to the reacting atom; the atom's end groups: X; the atom's bonds to the solid: 3; the reacting element: C)", "what_changes": "the halogen X", "here": "F"}], "method": {"slab": "The slab was cut from the bulk crystal, with 7 atomic layers and an H-capped back. The lowest 2 layers and their H are held. For this record DFT relaxed all but the 32 held atoms of the slab's 80 (Si₅₅CH₁₆F₈), in a periodic cell of 10.87 by 10.87 Å at 90° (1.18 nm²) that is 25 Å high. The cell's sides and the held atoms' places were set beforehand, with our DFT code, another plane-wave PAW code.", "dft": "Plane-wave PAW DFT in VASP 6.6.1, with a cutoff of 500 eV, a 2×2 mesh of k-points shifted from Γ by 0.5 and 0.5 of a step, Gaussian smearing of 0.01 eV and a dipole correction. Each gas is one molecule in a box, at the same cutoff. The PAW datasets are VASP's C_GW_new, F_GW_new, H_GW and Si, whose projectors are applied in real space on slabs. Structures were converged on r²SCAN+rVV10's own forces, to 0.03 eV/Å unless a doubt says otherwise, by our optimiser, in which a learned potential only chooses the next point. Each energy is then a single point from a fresh start, with its total moment held at a whole number. Where a closed shell on a slab had orbitals that polarise easily, or a narrow gap, a start with opposed moments was tried too, and a triplet if that won, if the gap was narrow or, in r²SCAN+rVV10, if one atom had filled and empty levels close together. A molecule with a small gap was tried at other total moments. Other methods began from r²SCAN+rVV10's moments, and on a slab kept an open shell's total. The lowest state is given, and that search can miss a lower one. The values in HSE06-D3(BJ), rev-vdW-DF2 and RPBE are such single points on r²SCAN+rVV10's structures, and not those methods' own minima or saddles. RPBE has no dispersion term, so can put a state that dispersion binds, as it does a large adsorbed molecule, far too high. Short launches in RPBE start each run, seed its spins, and print the charges of r²SCAN+rVV10's orbitals, which they then hold still. Their energies and forces, of which VASP can warn, aren't used. HSE06's exact exchange is on VASP's coarser grid (PRECFOCK = Fast), which by an estimate puts about 1% of such cases off by 0.02 to 0.05 eV, or over 10% of a small value.", "search": "Paths were searched with the potential PET-MAD (PET-MAD-S 1.6, learned from r²SCAN without spin), with D3(BJ) added. From 1 choice of reacting atoms it relaxed 285 poses with the bonds half made, tried to climb from 6 of them to saddles, and drove the bonds from 30 other starts, and found 5 paths, repeats included. One of the lowest paths was then tried in DFT. A path, or another reaction altogether, may exist. Beside those counts, a second search from 22 new starts, with another learned potential, offered DFT no further path. DFT also relaxed an adsorbed form that an earlier search had met on this surface, for this step or another. That gave the adsorbed complex.", "zero_point_terms": "They are harmonic, from the vibrations of 10 atoms at and around the reacting bonds, with all the others held. DFT's are from central differences of 0.03 Å, which soften the turning of an X–H, so that a free H₂'s or HF's reads up to about 200i cm⁻¹. "}, "known_errors": ["Where 17 saddles from the same search were set against experiments, mostly for small molecules on silicon and metals, r²SCAN+rVV10's energy from the gas was off by 0.38 eV on average (70% of their mean size), and too low in 16. Against seven measured activation energies of eliminations from silanes, halodisilanes and germanes in the gas, r²SCAN+rVV10 with zero-point terms was off by 0.18 eV on average (8%), and missed our mark on the changes between like reactions (0.28 eV off, or about 100% of their mean size). On those molecules ωB97M-V (7%) and CCSD(T) (5%) met our marks. The highest step of one atom's removal didn't predict the measured activation energies of eight whole etches of Si and SiO₂, and missed our mark. Three of those, all by halogens or their atoms, had a stage for which no path to a stable product was found, and the other five were off by 0.8 eV on average (about 80%). These checks, and any counts of repeated searches, are from calculations in our DFT code, another code. The quickest 26 of 28 steps that were searched afresh in both codes had the same sort of outcome, though in one a search found only a part of the path. Their r²SCAN+rVV10 barriers and other energies differed by a mean 0.018 eV (under 2%), and by at most 0.05 eV but for two reaction energies (0.13 and 0.28 eV), whose searches probably found different products. The other 2 weren't compared.", "In a random 44 steps with a whole barrier, a harder search from another seed moved that by a mean 0.04 eV (3%), and lowered no highest saddle by over 0.05 eV, but in two it found only a barrier 0.3 or 0.5 eV (5 or 48%) higher. Of eight with a partial or stray path, it lowered one by 1.05 eV (75% of those barriers' mean). Of 11 with no barrier, it gave a saddle in one. ", "Energies are electronic ones, extrapolated to no smearing, with no zero-point, thermal or entropy terms and no spin–orbit coupling. They hold for this slab and coverage, and the slab's size wasn't varied for this case."], "reacting_bonds": {"mechanism_searched": "The reacting C atom gains H, and the Si atom from which it parts gains F.", "where_the_product's_search_began": "directly", "bonds_to_form": ["C49–H82", "Si52–F81"], "bonds_to_break": ["H82–F81", "C49–Si52"]}, "outcome": "No path for this step was found, so the barrier is unknown. The search ended thus: “It reacted in another way first.” The product is the lowest that a separate search with the potential found, relaxed by DFT.", "values": [{"quantity": "barrier", "definition": "No path was found.", "eV": null}, {"quantity": "adsorption energy", "definition": "The energy of the adsorbed complex less that of the reactants apart. It's negative where the gas binds, before it reacts. Only places near the reacting sites were searched.", "eV": {"r²SCAN+rVV10": -0.43, "HSE06-D3(BJ)": -0.31, "rev-vdW-DF2": -0.36, "RPBE": 0.01}, "agreement": "The slab's 3 methods with dispersion agree on the sign, and span 0.12 eV, or 28% of r²SCAN+rVV10's value.", "zero_point_term_to_add_eV": {"r²SCAN+rVV10": 0.06}}, {"quantity": "reaction energy", "definition": "The energy of the surface after the step less that of the reactants apart. It's negative where the step releases energy.", "eV": {"r²SCAN+rVV10": -2.48, "HSE06-D3(BJ)": -2.32, "rev-vdW-DF2": -2.22, "RPBE": -1.83}, "agreement": "The slab's 3 methods with dispersion agree on the sign, and span 0.26 eV, or 10% of r²SCAN+rVV10's value. RPBE, without dispersion, has the same sign as r²SCAN+rVV10.", "zero_point_term_to_add_eV": {"r²SCAN+rVV10": 0.13}}], "states": {"about": "All of these are r²SCAN+rVV10's, unless a key names another method. An atom's number is its place in the cell, and a bonded neighbour is any atom within about 1.3 times the sum of the covalent radii, which at a saddle can be a mere contact. Energies count from the surface before the step, with any arriving gas far away. Stiff vibrations are the harmonic ones above 1300 cm⁻¹, of the atoms around the reacting bonds alone. A slab's gap and edges are those of the whole thin slab at its k-points, surface states and underside included, so they aren't the material's own. Those points omit Γ, so they can overstate even the slab's gap, and serve only to compare states. Where a molecule has no bound empty level, its LUMO is a state of its box. The dipole is the whole cell's, and is positive where its positive end is on top. Bader's charges are left out where their basins were doubtful, and on a slab with covalent bonds between like atoms, where their signs can mislead. Hirshfeld's are on another scale, and are usually several times smaller. ", "in_order": [{"state": "the surface before the step", "is": "a minimum", "lengths_Å": {"C49–Si52": 2.02}, "bonded_neighbours_Å": {"C49": "F73 1.41, Si48 1.98, Si41 1.98, Si52 2.02", "Si52": "F76 1.60, C49 2.02, Si44 2.37, Si43 2.37"}, "hirshfeld_charges_e": {"C49": -0.12, "Si52": 0.26}, "gap_eV": {"r²SCAN+rVV10": 1.37, "HSE06-D3(BJ)": 1.84}, "band_edges_from_the_vacuum_eV": {"r²SCAN+rVV10": {"highest_filled": -6.78, "lowest_empty": -5.4}, "HSE06-D3(BJ)": {"highest_filled": -7.14, "lowest_empty": -5.3}}, "dipole_e_Å": -1.0}, {"state": "the arriving gas", "is": "a molecule of HF", "lengths_Å": {"H82–F81": 0.92}, "stiff_vibrations_per_cm": [4055], "bonded_neighbours_Å": {"F81": "H82 0.92", "H82": "F81 0.92"}, "hirshfeld_charges_e": {"F81": -0.22, "H82": 0.22}, "homo_lumo_gap_eV": {"r²SCAN+rVV10": 9.72, "HSE06-D3(BJ)": 10.73}}, {"state": "the adsorbed complex", "is": "a minimum off the path, the lowest that was found with the gas whole, which may lie at another site", "energy_eV": -0.43, "lengths_Å": {"H82–F81": 0.94, "H82–F73": 1.72, "F81–Si48": 2.94}, "stiff_vibrations_per_cm": [3717], "bonded_neighbours_Å": {"Si48": "C49 1.99, Si36 2.34, Si33 2.40, Si56 2.41", "F73": "C49 1.45", "F81": "H82 0.94", "H82": "F81 0.94"}, "hirshfeld_charges_e": {"Si48": 0.08, "F73": -0.08, "F81": -0.17, "H82": 0.16}, "gap_eV": {"r²SCAN+rVV10": 1.37, "HSE06-D3(BJ)": 1.84}, "dipole_e_Å": -0.92}, {"state": "the surface after the step", "is": "a minimum", "energy_eV": -2.48, "lengths_Å": {"C49–H82": 1.1, "Si52–F81": 1.6, "H82–F81": 2.21, "C49–Si52": 3.98}, "stiff_vibrations_per_cm": [3049], "bonded_neighbours_Å": {"C49": "H82 1.10, F73 1.43, Si48 1.96, Si41 1.96", "Si52": "F76 1.60, F81 1.60, Si43 2.34, Si44 2.34", "F81": "Si52 1.60", "H82": "C49 1.10"}, "hirshfeld_charges_e": {"C49": -0.09, "Si52": 0.34, "F81": -0.17, "H82": 0.03}, "gap_eV": {"r²SCAN+rVV10": 1.46, "HSE06-D3(BJ)": 1.93}, "band_edges_from_the_vacuum_eV": {"r²SCAN+rVV10": {"highest_filled": -6.67, "lowest_empty": -5.21}, "HSE06-D3(BJ)": {"highest_filled": -7.03, "lowest_empty": -5.1}}, "dipole_e_Å": -0.92}]}, "structures": {"about": "Positions in Å of the reacting groups and the atoms that hold them, with the vacuum along +z. The minima and saddles are r²SCAN+rVV10's. The slab is periodic in its plane, so two bonded atoms may be printed a cell apart.", "the surface before the step": "Si41 4.04 6.51 13.70; Si43 3.99 1.47 13.71; Si44 6.69 4.16 13.71; Si48 1.64 4.11 13.70; C49 3.24 4.92 14.56; Si52 4.66 3.49 14.75; F73 2.88 5.27 15.88; F76 4.80 3.35 16.33", "the surface after the step": "Si41 3.97 6.62 13.70; Si43 4.03 1.37 13.69; Si44 6.78 4.13 13.69; Si48 1.54 4.18 13.70; C49 2.68 5.48 14.64; Si52 5.48 2.67 14.98; F73 1.77 6.38 15.26; F76 6.47 1.68 15.74; F81 4.69 3.47 16.12; H82 3.20 4.96 15.46"}, "run_times": ["r²SCAN+rVV10 relaxation in VASP, with the learned potential PET-MAD choosing the steps (80 atoms): 811 s on 16 vCPUs (AMD EPYC).", "r²SCAN+rVV10 single point in VASP, after a rough start in RPBE, 10 runs (80 to 82 atoms): 215 to 409 s each on 32 vCPUs (AMD EPYC, Intel Xeon).", "search for the step's paths with the learned potential PET-MAD and D3(BJ), 2 runs (82 atoms): 3,635 to 4,914 s each on 16 vCPUs (AMD EPYC).", "starts for a second search with the learned potential PET-MAD and D3(BJ), 2 runs (82 atoms): 244 to 298 s each on 8 vCPUs (AMD EPYC).", "searches for saddles and their ends with a learned potential, and not DFT, 2 runs (82 atoms): 108 to 117 s each on one shared H100.", "r²SCAN+rVV10 relaxation in VASP, with the learned potential PET-MAD choosing the steps, 9 runs (80 to 82 atoms): 249 to 1,421 s each on 32 vCPUs (AMD EPYC, Intel Xeon).", "r²SCAN+rVV10 relaxation of a molecule in VASP, with the learned potential PET-MAD choosing the steps (2 atoms): 112 s on 8 vCPUs (AMD EPYC).", "r²SCAN+rVV10 single point of a molecule in VASP, after a rough start in RPBE (2 atoms): 94 s on 8 vCPUs (AMD EPYC).", "r²SCAN+rVV10 search for saddles and their ends in VASP, with the learned potential PET-MAD choosing the steps, 2 runs (82 atoms): 3,733 to 5,124 s each on 32 vCPUs (Intel Xeon).", "search for the lowest product with the learned potential PET-MAD and D3(BJ) (82 atoms): 221 s on 16 vCPUs (AMD EPYC).", "rev-vdW-DF2 single point of a molecule in VASP, after a rough start in RPBE (2 atoms): 34 s on 8 vCPUs (AMD EPYC).", "RPBE single point of a molecule in VASP, after a rough start in RPBE (2 atoms): 20 s on 8 vCPUs (AMD EPYC).", "HSE06-D3(BJ) single point of a molecule in VASP, after a rough start in RPBE (2 atoms): 30 s on 8 vCPUs (AMD EPYC).", "rev-vdW-DF2 single point in VASP, after a rough start in RPBE, 3 runs (80 to 82 atoms): 158 to 266 s each on 16 vCPUs (AMD EPYC, Intel Xeon).", "RPBE single point in VASP, after a rough start in RPBE, 3 runs (80 to 82 atoms): 133 to 218 s each on 16 vCPUs (AMD EPYC, Intel Xeon).", "HSE06-D3(BJ) single point in VASP, after a rough start in RPBE, 3 runs (80 to 82 atoms): 685 to 974 s each on 32 vCPUs (AMD EPYC).", "r²SCAN+rVV10 force constants by finite differences in VASP, 3 runs (80 to 82 atoms): 4,108 to 5,241 s each on 32 vCPUs (AMD EPYC).", "r²SCAN+rVV10 force constants by finite differences in VASP (2 atoms): 263 s on 8 vCPUs (AMD EPYC)."]}